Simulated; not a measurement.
{"formula": "YPd15Sn4", "space_group": "P4/mmm", "property": "orbital make-up of the electronic states", "method": {"name": "r²SCAN, with Löwdin's projections of the states", "program": "our DFT code", "known_error": "In our tests on 61 crystals, our DFT code and VASP agreed within 0.05 eV on a centre and 1 point on a share nine times in ten, but another choice of orbitals often changes a share by 10 to 60% of itself, and typically moves a centre by 0.1 eV, or by 0.3 for an early metal's d and 0.7 for a metal's p."}, "notes": ["Our DFT code projects the states on free atoms' orbitals, made orthogonal by Löwdin's method, and our own script averages over energy, so counts and shares are approximate.", "A shell's centre is the mean energy of the middle 80% of its filled states, over all its element's atoms, and its marks are the means around their 10% and 90% points. Its count includes its share of the bonds, so a formally empty shell has one too.", "Energies are from the Fermi level, and states are counted down to −12 eV, or −17 for Y 4d, Sn 5s and Sn 5p. A shell may have gaps between its marks, so its centre is a mean and needn't be a level. Weight in a distant band can pull a mark far out, and the centre too.", "Densities of states are of both spins, and are converged to about 5%, except beside narrow peaks and in dips. Those at the Fermi level are averaged over about 0.1 eV, so beside a steep edge they take in its tail.", "The rest of the states lies in shells that aren't named, such as most elements' outer s, or in no orbital, as between the atoms. Most metals' empty p shells aren't projected on, so their neighbours' counts and shares take in part of that weight.", "The d shell of Y is wide enough to take in part of the neighbours' states, so its weight in the filled states and at the Fermi level can be too high.", "These states are calculated without spin–orbit coupling, which would split Sn 5p."], "structure": {"cell": {"a": 4.029, "c": 20.022}, "sites": [["Y", "1a", 0, 0, 0], ["Pd", "1c", 0.5, 0.5, 0], ["Pd", "2e", 0, 0.5, 0.5], ["Pd", "2h", 0.5, 0.5, 0.2032], ["Pd", "2h", 0.5, 0.5, 0.4007], ["Pd", "4i", 0, 0.5, 0.1049], ["Pd", "4i", 0, 0.5, 0.3017], ["Sn", "2g", 0, 0, 0.2029], ["Sn", "2g", 0, 0, 0.401]], "relaxed_in": "r²SCAN", "starting_structure": "a calculated one from the Alexandria database"}, "values": {"filled_shells": {"Y 4d": {"electrons_per_atom": 2.0, "centre_eV": -2.77, "lower_mark_eV": -4.6, "upper_mark_eV": -0.8}, "Pd 4d": {"electrons_per_atom": 9.4, "centre_eV": -2.75, "lower_mark_eV": -4.6, "upper_mark_eV": -1.0}, "Sn 5s": {"electrons_per_atom": 1.4, "centre_eV": -7.56, "lower_mark_eV": -9.5, "upper_mark_eV": -0.9}, "Sn 5p": {"electrons_per_atom": 2.4, "centre_eV": -4.31, "lower_mark_eV": -5.8, "upper_mark_eV": -1.5}}, "states_at_the_fermi_level_per_eV_per_atom": 0.13, "mean_states_per_eV_per_atom_in_ranges_from_the_fermi_level": {"−1.5 to 0 eV": 1.04, "−0.3 to 0 eV": 0.3, "0 to 0.3 eV": 0.16, "0 to 1.5 eV": 0.31}, "shares_at_the_fermi_level_percent": {"Pd 4d": 52, "Sn 5p": 18, "Y 4d": 6, "Sn 5s": 2, "the rest": 23}, "states_at_the_fermi_level_per_eV_per_atom_of_its_element": {"Y 4d": 0.15, "Pd 4d": 0.09, "Sn 5s": 0.012, "Sn 5p": 0.12}}, "ground_state": {"method": "r²SCAN", "program": "our DFT code", "energy_above_hull_meV_per_atom": 2, "magnetic_order": "none"}, "notes_on_the_results": {"notes": ["Within 1.5 eV of the Fermi level the density of states, per eV and atom and averaged over about 0.1 eV, is highest (1.88) at −1.40 eV. Within 1.5 eV of the Fermi level it is lowest (0.13) at +0.05 eV."]}, "run_times": {"this_property": ["Our DFT code, r²SCAN single point with density of states (20 atoms, 243 k-points, 1,024-point k-mesh for the density of states): 86 s on 16 vCPUs (Intel Xeon)."]}}